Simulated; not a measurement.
{"series": "Responses to fields and strains: AlN with n Zn on cation sites and n Ti on cation sites, in a cell of 48 formula units, as a film at +1% strain", "what_changes": "the number n", "about": "These values are gathered from the members' own records, and the series may have further members that aren't given here. A pair of members is compared in the methods that have both. The methods disagree on it if two put it in opposite orders, each by more than any stated margin, and it's otherwise too close to tell if one is within that margin. Signs are counted likewise. A percentage is null where the mean size is within the margin. Agreement between methods doesn't show that they're right.", "quantities": [{"quantity": "the wurtzite phase's static permittivity along c", "methods_and_checks": ["DFT, for one domain at 0 K, from structures that the learned potential PET-MAD proposed. Each functional has its own relaxations. Against measurements, the static permittivity of stress-free cells in r²SCAN+rVV10 had errors of −35 to +15% (9 values) in AlN and its alloys."], "members": [{"member": "n = 0 (Al48N48)", "r²SCAN+rVV10": 9.34, "r²SCAN": 9.35, "PBEsol": 10.02, "LDA": 9.75}, {"member": "n = 4 (Al40Zn4Ti4N48)", "r²SCAN+rVV10": 11.87, "r²SCAN": 11.89, "PBEsol": 12.81, "LDA": 12.51}, {"member": "n = 8 (Al32Zn8Ti8N48)", "r²SCAN+rVV10": 12.82, "r²SCAN": 12.85, "PBEsol": 13.89, "LDA": 13.6}], "agreement": {"margin": 0.05, "all methods": {"on_each_member's_sign": {"agree": 3, "disagree": 0}, "on_each_pair's_order": {"agree": 3, "disagree": 0}}, "r²SCAN against r²SCAN+rVV10": {"on_each_member's_sign": {"agree": 3, "disagree": 0}, "on_each_pair's_order": {"agree": 3, "disagree": 0}, "mean_difference": 0.02, "mean_absolute_difference_as_percent_of_the_mean_size": 0.2, "mean_absolute_difference_in_changes_between_members_as_percent_of_their_mean_size": 0.6}, "PBEsol against r²SCAN+rVV10": {"on_each_member's_sign": {"agree": 3, "disagree": 0}, "on_each_pair's_order": {"agree": 3, "disagree": 0}, "mean_difference": 0.897, "mean_absolute_difference_as_percent_of_the_mean_size": 7.9, "mean_absolute_difference_in_changes_between_members_as_percent_of_their_mean_size": 11.2}, "LDA against r²SCAN+rVV10": {"on_each_member's_sign": {"agree": 3, "disagree": 0}, "on_each_pair's_order": {"agree": 3, "disagree": 0}, "mean_difference": 0.61, "mean_absolute_difference_as_percent_of_the_mean_size": 5.4, "mean_absolute_difference_in_changes_between_members_as_percent_of_their_mean_size": 10.6}}}, {"quantity": "the wurtzite phase's e33, in C/m²", "methods_and_checks": ["DFT, for one domain at 0 K, from structures that the learned potential PET-MAD proposed. Each functional has its own relaxations. Against measurements, the constants e of stress-free cells in r²SCAN+rVV10 had errors of −13 to +24% (14 values) in AlN and its alloys."], "members": [{"member": "n = 0 (Al48N48)", "r²SCAN+rVV10": 1.69, "r²SCAN": 1.65, "PBEsol": 1.78, "LDA": 1.84}, {"member": "n = 4 (Al40Zn4Ti4N48)", "r²SCAN+rVV10": 1.98, "r²SCAN": 1.91, "PBEsol": 2.1, "LDA": 2.19}, {"member": "n = 8 (Al32Zn8Ti8N48)", "r²SCAN+rVV10": 1.91, "r²SCAN": 1.82, "PBEsol": 2.02, "LDA": 2.15}], "agreement": {"margin": 0.015, "all methods": {"on_each_member's_sign": {"agree": 3, "disagree": 0}, "on_each_pair's_order": {"agree": 3, "disagree": 0}}, "r²SCAN against r²SCAN+rVV10": {"on_each_member's_sign": {"agree": 3, "disagree": 0}, "on_each_pair's_order": {"agree": 3, "disagree": 0}, "mean_difference": -0.0667, "mean_absolute_difference_as_percent_of_the_mean_size": 3.6, "mean_absolute_difference_in_changes_between_members_as_percent_of_their_mean_size": 17.2}, "PBEsol against r²SCAN+rVV10": {"on_each_member's_sign": {"agree": 3, "disagree": 0}, "on_each_pair's_order": {"agree": 3, "disagree": 0}, "mean_difference": 0.107, "mean_absolute_difference_as_percent_of_the_mean_size": 5.7, "mean_absolute_difference_in_changes_between_members_as_percent_of_their_mean_size": 10.3}, "LDA against r²SCAN+rVV10": {"on_each_member's_sign": {"agree": 3, "disagree": 0}, "on_each_pair's_order": {"agree": 3, "disagree": 0}, "mean_difference": 0.2, "mean_absolute_difference_as_percent_of_the_mean_size": 10.8, "mean_absolute_difference_in_changes_between_members_as_percent_of_their_mean_size": 31.0}}}, {"quantity": "the wurtzite phase's d33 with its plane clamped, in pm/V", "methods_and_checks": ["DFT, for one domain at 0 K, from structures that the learned potential PET-MAD proposed. Each functional has its own relaxations. Against measurements, the constants d of stress-free cells in r²SCAN+rVV10 had errors of −22 to +28% (9 values) in AlN and its alloys."], "members": [{"member": "n = 0 (Al48N48)", "r²SCAN+rVV10": 4.78, "r²SCAN": 4.65, "PBEsol": 5.5, "LDA": 5.43}, {"member": "n = 4 (Al40Zn4Ti4N48)", "r²SCAN+rVV10": 6.53, "r²SCAN": 6.3, "PBEsol": 7.61, "LDA": 7.62}, {"member": "n = 8 (Al32Zn8Ti8N48)", "r²SCAN+rVV10": 7.09, "r²SCAN": 6.72, "PBEsol": 8.24, "LDA": 8.47}], "agreement": {"margin": 0.05, "all methods": {"on_each_member's_sign": {"agree": 3, "disagree": 0}, "on_each_pair's_order": {"agree": 3, "disagree": 0}}, "r²SCAN against r²SCAN+rVV10": {"on_each_member's_sign": {"agree": 3, "disagree": 0}, "on_each_pair's_order": {"agree": 3, "disagree": 0}, "mean_difference": -0.243, "mean_absolute_difference_as_percent_of_the_mean_size": 4.0, "mean_absolute_difference_in_changes_between_members_as_percent_of_their_mean_size": 10.4}, "PBEsol against r²SCAN+rVV10": {"on_each_member's_sign": {"agree": 3, "disagree": 0}, "on_each_pair's_order": {"agree": 3, "disagree": 0}, "mean_difference": 0.983, "mean_absolute_difference_as_percent_of_the_mean_size": 16.0, "mean_absolute_difference_in_changes_between_members_as_percent_of_their_mean_size": 18.6}, "LDA against r²SCAN+rVV10": {"on_each_member's_sign": {"agree": 3, "disagree": 0}, "on_each_pair's_order": {"agree": 3, "disagree": 0}, "mean_difference": 1.04, "mean_absolute_difference_as_percent_of_the_mean_size": 17.0, "mean_absolute_difference_in_changes_between_members_as_percent_of_their_mean_size": 31.6}}}, {"quantity": "the wurtzite phase's thickness coupling kt², in %", "methods_and_checks": ["DFT, for one domain at 0 K, from structures that the learned potential PET-MAD proposed. Each functional has its own relaxations. Against measurements, the coupling of stress-free cells in r²SCAN+rVV10 had errors of −4 to +94% (7 values) in AlN and its alloys."], "members": [{"member": "n = 0 (Al48N48)", "r²SCAN+rVV10": 8.9, "r²SCAN": 8.5, "PBEsol": 10.0, "LDA": 10.4}, {"member": "n = 4 (Al40Zn4Ti4N48)", "r²SCAN+rVV10": 11.0, "r²SCAN": 10.3, "PBEsol": 12.3, "LDA": 13.1}, {"member": "n = 8 (Al32Zn8Ti8N48)", "r²SCAN+rVV10": 10.6, "r²SCAN": 9.7, "PBEsol": 11.9, "LDA": 13.1}], "agreement": {"margin": 0.15, "all methods": {"on_each_member's_sign": {"agree": 3, "disagree": 0}, "on_each_pair's_order": {"agree": 2, "disagree": 0, "too_close_to_tell": 1}}, "r²SCAN against r²SCAN+rVV10": {"on_each_member's_sign": {"agree": 3, "disagree": 0}, "on_each_pair's_order": {"agree": 3, "disagree": 0}, "mean_difference": -0.667, "mean_absolute_difference_as_percent_of_the_mean_size": 6.6, "mean_absolute_difference_in_changes_between_members_as_percent_of_their_mean_size": 23.8}, "PBEsol against r²SCAN+rVV10": {"on_each_member's_sign": {"agree": 3, "disagree": 0}, "on_each_pair's_order": {"agree": 3, "disagree": 0}, "mean_difference": 1.23, "mean_absolute_difference_as_percent_of_the_mean_size": 12.1, "mean_absolute_difference_in_changes_between_members_as_percent_of_their_mean_size": 9.5}, "LDA against r²SCAN+rVV10": {"on_each_member's_sign": {"agree": 3, "disagree": 0}, "on_each_pair's_order": {"agree": 2, "disagree": 0, "too_close_to_tell": 1}, "mean_difference": 2.03, "mean_absolute_difference_as_percent_of_the_mean_size": 20.0, "mean_absolute_difference_in_changes_between_members_as_percent_of_their_mean_size": 47.6}}}, {"quantity": "the wurtzite phase's C33, in GPa", "methods_and_checks": ["DFT, for one domain at 0 K, from structures that the learned potential PET-MAD proposed. Each functional has its own relaxations. Against measurements, the stiffness of stress-free cells in r²SCAN+rVV10 had errors of −16 to +14% (19 values) in AlN and its alloys."], "members": [{"member": "n = 0 (Al48N48)", "r²SCAN+rVV10": 355.0, "r²SCAN": 355.0, "PBEsol": 325.0, "LDA": 340.0}, {"member": "n = 4 (Al40Zn4Ti4N48)", "r²SCAN+rVV10": 303.0, "r²SCAN": 304.0, "PBEsol": 276.0, "LDA": 288.0}, {"member": "n = 8 (Al32Zn8Ti8N48)", "r²SCAN+rVV10": 269.0, "r²SCAN": 270.0, "PBEsol": 245.0, "LDA": 254.0}], "agreement": {"margin": 1.5, "all methods": {"on_each_member's_sign": {"agree": 3, "disagree": 0}, "on_each_pair's_order": {"agree": 3, "disagree": 0}}, "r²SCAN against r²SCAN+rVV10": {"on_each_member's_sign": {"agree": 3, "disagree": 0}, "on_each_pair's_order": {"agree": 3, "disagree": 0}, "mean_difference": 0.667, "mean_absolute_difference_as_percent_of_the_mean_size": 0.2, "mean_absolute_difference_in_changes_between_members_as_percent_of_their_mean_size": 1.2}, "PBEsol against r²SCAN+rVV10": {"on_each_member's_sign": {"agree": 3, "disagree": 0}, "on_each_pair's_order": {"agree": 3, "disagree": 0}, "mean_difference": -27.0, "mean_absolute_difference_as_percent_of_the_mean_size": 8.7, "mean_absolute_difference_in_changes_between_members_as_percent_of_their_mean_size": 7.0}, "LDA against r²SCAN+rVV10": {"on_each_member's_sign": {"agree": 3, "disagree": 0}, "on_each_pair's_order": {"agree": 3, "disagree": 0}, "mean_difference": -15.0, "mean_absolute_difference_as_percent_of_the_mean_size": 4.9, "mean_absolute_difference_in_changes_between_members_as_percent_of_their_mean_size": 0.0}}}]}